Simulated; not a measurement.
{"formula": "SrRhAgGe", "space_group": "P4/nmm", "property": "Bader charges", "method": {"name": "r²SCAN, with Bader's analysis of the density", "program": "our DFT code", "known_error": "In our tests on over 100 crystals, our DFT code's and VASP's mean charges of an element differed by 0.01 e in the median, and by about 0.3 e at most, in perchlorates, where our DFT code's match a calculation with all the electrons."}, "notes": ["A Bader charge is not an oxidation state: in a salt it's usually smaller, and in an alloy it also counts how the atoms share the space.", "Our own script averages the atoms' charges, and gives any maximum of the density on a bond between two like atoms of a non-metal or metalloid to those atoms.", "Electrons between the atoms, as in an electride, count as an atom's unless the density has a maximum there."], "values": {"mean_charges_e": {"Sr": 1.39, "Rh": -0.6, "Ag": -0.47, "Ge": -0.32}, "mean_basin_volumes_Å3": {"Sr": 20.0, "Rh": 19.1, "Ag": 28.9, "Ge": 23.4}}, "structure": {"origin_choice": 2, "cell": {"a": 4.09, "c": 10.932}, "sites": [["Sr", "2c", 0.25, 0.25, 0.2552], ["Rh", "2a", 0.75, 0.25, 0], ["Ag", "2b", 0.75, 0.25, 0.5], ["Ge", "2c", 0.25, 0.25, 0.8791]], "relaxed_in": "r²SCAN", "starting_structure": "a calculated one from the Alexandria database"}, "ground_state": {"method": "r²SCAN", "program": "our DFT code", "energy_above_hull_meV_per_atom": 94, "magnetic_order": "none"}, "run_times": {"this_property": ["Our DFT code, r²SCAN single point with Bader charges (8 atoms, 486 k-points): 37 s on 4 vCPUs (Intel Xeon)."]}}